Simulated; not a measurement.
{"formula": "LaGe2", "space_group": "Cmmm", "property": "relaxed structure and formation energy", "method": {"name": "r²SCAN", "program": "dft", "known_error": "On alloys and other crystals with few anions or none in our tests, it missed measured formation enthalpies by 0.05 eV per atom and volumes by 1.5% on average. Its competing phases and elements may have used any of our builds. Put on one zero, their energies agreed within 0.13 meV per atom in nine of ten, but about one magnetic run in fifty ended in another state."}, "notes": ["A learned potential took the relaxation's first steps, and DFT finished it. No distortion of lower symmetry was looked for, except any that an order of spins or orbitals brings, so the crystal may be unstable against one.", "The hull is built from a list of measured and predicted phases of these elements, in the same method. Most of those were relaxed by a learned potential and then loosely by DFT, which in a few left the potential's cell as it was.", "The states at the Fermi level are averaged over about 0.1 eV.", "The formation energy is relative to double hcp La and diamond Ge."], "structure": {"cell": {"a": 4.091, "b": 8.198, "c": 4.332}, "sites": [["La", "2a", 0, 0, 0], ["Ge", "4j", 0, 0.3387, 0.5]], "relaxed_in": "r²SCAN", "before_relaxation": {"source": "a calculated one from the Alexandria database", "space_group": "Cmmm", "cell": {"a": 4.18, "b": 8.205, "c": 4.271}, "sites": [["La", "2a", 0, 0, 0], ["Ge", "4j", 0, 0.3396, 0.5]]}}, "values": {"formation_energy_eV_per_atom": -0.712, "energy_above_hull_meV_per_atom": 51, "cohesive_energy_eV_per_atom": 4.61, "band_gap_eV": 0.0, "states_at_fermi_level_per_eV_per_atom": 0.53, "unenhanced_sommerfeld_coefficient_mJ_per_K2_per_mol_of_atoms": 1.25, "density_g_per_cm3": 6.5, "volume_Å3_per_atom": 24.22, "magnetic_order": "none", "dimensions_of_bonding": 3, "is_polar": false, "nearest_neighbours_Å": {"Ge–Ge": 2.51, "La–Ge": 3.26}, "neighbours": {"La": "12 Ge (8 at 3.26 and 4 at 3.52 Å)", "Ge": "3 Ge (2 at 2.51 and 1 at 2.64 Å) and 6 La (4 at 3.26 and 2 at 3.52 Å)"}, "lowest_mixture_of_other_formulas": [{"formula": "La6Ge11", "space_group": "P2_1/c", "share_of_atoms": 0.944, "formation_energy_eV_per_atom": -0.808, "structure_is_from": "the Materials Project"}, {"formula": "Ge", "share_of_atoms": 0.056}], "energy_above_that_mixture_meV_per_atom": 51}, "measured": ["Measured on LaGe2 (phase not stated): Sommerfeld coefficient 1.3 mJ/(K²·mol of atoms) (specific heat).", "Measured on Ge2La (ThSi2 type (tI12), I41/amd): band gap 0 eV (a metal, no gap).", "Measured on LaGe2 (phase not stated): band gap 0 eV (a metal, no gap).", "Measured on LaGe2 (α-ThSi2 type, I41/amd): density 7.059 g/cm³ (pycnometric)."], "notes_on_the_results": {"notes": ["Another structure of this formula, one from the Materials Project in space group I4_1/amd, lies 32 meV per atom below the crystal. That structure has a formation energy of −0.745 eV per atom and 24.3 Å³ per atom, and is listed with 6 atoms in its primitive cell. On its own mesh of k-points, that structure's gap is zero in r²SCAN.", "No lower state came from starting with parallel or opposed spins."]}, "run_times": {"relaxation_and_ground_state": ["The learned potential PET-MAD, first guess at the structure, which DFT may not use (3 atoms): 14 s on 4 vCPUs (AMD EPYC).", "r²SCAN single point, 11 runs: from 4 s (3 atoms, 480 k-points, light settings) to 9 s (6 atoms, 240 k-points, spin-polarised, light settings) on 4 vCPUs (AMD EPYC), summing to 70 s.", "r²SCAN relaxation (3 atoms, 560 k-points, 8 steps): 12 s on 4 vCPUs (AMD EPYC).", "r²SCAN relaxation (3 atoms, 2,880 k-points, 6 steps): 20 s on 16 vCPUs (Intel Xeon).", "r²SCAN single point with band energies (3 atoms, 640 k-points, bands at 491 k-points): 10 s on 4 vCPUs (AMD EPYC).", "Together these used 12 vCPU-minutes."]}}